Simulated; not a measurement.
{"formula": "Sr3MnHf2O9", "space_group": "P-3m1", "property": "magnetic ground state among collinear orders", "method": {"name": "r²SCAN+U (U = 1.7 eV on Mn)", "program": "dft", "known_error": "On oxides and halides with a U in our tests, it told rightly whether a magnet has a net moment or is an antiferromagnet in 158 of 184, missed measured ordered moments by 0.3 μB on average, and gave an order to 10 of 11 that really have none. Its competing phases and elements may have used one too. Put on one zero, their energies agreed within 0.13 meV per atom in nine of ten, but about one magnetic run in fifty ended in another state."}, "notes": ["The moments are spins alone, and a site's is that within a sphere whose radius is about 0.4 of its atom's shortest bond.", "The values with spin–orbit coupling rest on a further run, with no atom moved and the spins started along c. All the others leave it out.", "In our tests on oxides, the gap in r²SCAN with a U missed measured ones by 0.5 eV on average, and was about as often too wide as too narrow.", "The nearest spins form triangles, whose three spins can't all be opposed. So a non-collinear order, which this search leaves out, may be lower."], "caution": "Some of these results are doubtful; see the notes after them.", "structure": {"cell": {"a": 5.658, "c": 6.942}, "sites": [["Sr", "1a", 0, 0, 0], ["Sr", "2d", "1/3", "2/3", 0.3374], ["Mn", "1b", 0, 0, 0.5], ["Hf", "2d", "1/3", "2/3", 0.8236], ["O", "3e", 0.5, 0, 0], ["O", "6i", 0.1594, 0.8406, 0.6571]], "relaxed_in": "r²SCAN+U (U = 1.7 eV on Mn)", "starting_structure": "a calculated one from the Alexandria database"}, "values": {"magnetic_order": "antiferromagnetic", "kind_of_order_is_decided_in_this_method": true, "net_moment_μB_per_formula_unit": 0.0, "site_moments_μB": {"Mn": [2.59, -2.59]}, "with_spin_orbit": {"sizes_of_spin_moments_μB": {"Mn": 2.59}}, "without_it_on_the_same_k_points": {"sizes_of_spin_moments_μB": {"Mn": 2.59}}, "list_of_orders": [{"order": "the ground state's order (spins opposed in 2/3 of the Mn–Mn pairs at 5.66 Å and none at 6.94 Å)", "energy_meV_per_magnetic_atom": -7.3}, {"order": "spins opposed in 2/3 of the Mn–Mn pairs at 5.66 Å and all at 6.94 Å", "energy_meV_per_magnetic_atom": -7.1}, {"order": "spins opposed in none of the Mn–Mn pairs at 5.66 Å and all at 6.94 Å", "energy_meV_per_magnetic_atom": -0.8}, {"order": "parallel spins", "energy_meV_per_magnetic_atom": 0}]}, "ground_state": {"method": "r²SCAN+U", "program": "dft", "energy_above_hull_meV_per_atom": 18}, "notes_on_the_results": {"notes": ["By their coarse meshes of k-points, the list's energies can be several meV off.", "Spins are opposed in 2/3 of the Mn–Mn pairs at 5.66 Å and in none at 6.94 Å. The spins form alternating (100) layers, 4.9 Å apart.", "This is the lowest state found from five collinear starts. The list's distances and energies, per Mn, are from rougher runs with fewer k-points, on the structure relaxed from parallel spins. With the full k-points, and relaxed only where that promised a gain, this state lies 7.2 meV per Mn below parallel spins. Relaxing this order promised next to no gain, so its structure is the one to which the parallel start relaxed. The list leaves out the state without moments, which lies at +3230."]}}